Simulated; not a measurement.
{"formula": "Ra2Cu2PuS5", "space_group": "C2/m", "property": "electric field gradients and quadrupole couplings", "method": {"name": "r²SCAN+rVV10", "program": "dft", "known_error": "In our tests on 74 crystals, none a known magnet or with a U, 83 quadrupole couplings lay typically 10% from the measured ones, but small ones can be far off, and in four salts with nearly degenerate d orbitals Fe's Mössbauer splittings were mostly 1.6 to 3 times too large."}, "notes": ["The gradients are for atoms at rest. Vzz is the tensor's principal value of largest size. A coupling is the size of eQVzz/h, for the isotope's tabulated quadrupole moment Q (Stone, IAEA, INDC(NDS)-0833, 2021). A site's number counts its element's sites in the structure's order.", "Spin–orbit coupling is left out, which can move the gradients at and beside Pu. In our tests it moved some heavy elements' by next to nothing, and Bi's in Bi₂Se₃ by over half.", "We haven't compared a gradient at Ra with measurement, so the known error doesn't cover it.", "The gradients are those of the magnetic state, whose order, uneven filling of the orbitals or slight distortion can give a site a gradient or an asymmetry that the structure's symmetry forbids. Where it makes a site's atoms differ, the largest is given. An NQR line leaves out the hyperfine field of that order, which would split it.", "The remaining notes are on the crystal's structure and ground state.", "Nearly all the compounds of Ra from which the hull is built are copies of like elements' compounds, so a missing competing phase is likelier than usual.", "A partly filled 5f shell has several states in r²SCAN, and a calculation can end in one that is up to 0.1 eV per atom above the lowest, with another gap and another ranking of the magnetic orders.", "r²SCAN puts the filled 5f levels of plutonium too high and the empty ones too low, so the real gap may be much wider than r²SCAN's.", "r²SCAN+rVV10 can choose the wrong magnetic order, or give one to a crystal that really has none."], "caution": "Some of these results are doubtful; see the notes after them.", "structure": {"cell": {"a": 13.958, "b": 4.07, "c": 9.326, "beta": 115.66}, "sites": [["Ra", "4i", 0.1797, 0, 0.7006], ["Cu", "4i", 0.4514, 0, 0.7068], ["Pu", "2a", 0, 0, 0], ["S", "2d", 0, 0.5, 0.5], ["S", "4i", 0.1389, 0, 0.3073], ["S", "4i", 0.39, 0, 0.064]], "relaxed_in": "r²SCAN+rVV10", "starting_structure": "a guess, made by putting other elements into another crystal's structure, with its cell estimated from like compounds, by learned potentials and a fit to DFT's volumes"}, "values": {"sites": {"Ra": {"Vzz_1e21_V_per_m2": -16.1, "asymmetry": 0.13}, "Cu": {"Vzz_1e21_V_per_m2": 2.03, "asymmetry": 0.42, "Vzz_axis": "towards a neighbouring S", "isotope": "63Cu", "quadrupole_coupling_size_MHz": 10.8, "highest_NQR_line_MHz": 5.56}, "Pu": {"Vzz_1e21_V_per_m2": null}, "S1": {"Vzz_1e21_V_per_m2": 8.57, "asymmetry": 0.32, "isotope": "33S", "quadrupole_coupling_size_MHz": 14.4, "highest_NQR_line_MHz": 7.31}, "S2": {"Vzz_1e21_V_per_m2": 4.7, "asymmetry": 0.46, "isotope": "33S", "quadrupole_coupling_size_MHz": 7.88, "highest_NQR_line_MHz": 4.08}, "S3": {"Vzz_1e21_V_per_m2": 3.54, "asymmetry": 0.45, "isotope": "33S", "quadrupole_coupling_size_MHz": 5.93, "highest_NQR_line_MHz": 3.07}}}, "ground_state": {"method": "r²SCAN+rVV10", "program": "dft", "energy_above_hull_meV_per_atom": 0, "magnetic_order": "ferromagnetic"}, "notes_on_the_results": {"notes": ["In 10²¹ V/m², Vzz comes out as −17.5 (asymmetry 0.91) at Pu. That isn't given as a value, since the f shell may be partly filled, and this calculation can't be relied on for which of its orbitals are filled.", "By Löwdin's projections, Cu's d orbitals hold 9.72 electrons, and dxy + dx²−y² − (dxz + dyz)/2 − dz² is +0.03, with z along the axis of Vzz. These counts move charge from anions to cations, so they compare only between sites with like neighbours, and to about 0.03 electron. A positive imbalance makes Vzz more positive, but uneven p orbitals, which aren't counted, often outweigh it.", "Where the asymmetry is near 1, Vzz's sign and axis say little.", "The remaining notes are on the crystal's structure and ground state.", "The ground state's moments on plutonium are the spins alone, without the orbital moments that spin–orbit coupling brings. The real moments on plutonium, and their order, may be quite different, or they may vanish."]}, "run_times": {"this_property": ["r²SCAN+rVV10 single point with electric field gradients (10 atoms, 432 k-points, spin-polarised): 3.6 min on 16 vCPUs (Intel Xeon).", "r²SCAN+rVV10 single point (10 atoms, 432 k-points, spin-polarised): 3.6 min on 16 vCPUs (Intel Xeon).", "Together these used 1.9 vCPU-hours."]}}